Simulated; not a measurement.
{"formula": "SrFe2OS2", "space_group": "Pmmn", "property": "shifts of the vibrations at Γ with pressure", "method": {"name": "harmonic modes at Γ, from force constants by displacements in r²SCAN, in cells with 2% less and more volume, with the shape and atoms relaxed, in the same magnetic order", "program": "The DFT code, with our own scripts for the modes and their slopes", "known_error": "We haven't tested a magnet's slopes against measurement, but in 14 insulators without moments, half of 62 measured slopes, all under 10 cm⁻¹ per GPa, were met within 0.4."}, "notes": ["A Grüneisen parameter is −d ln ν/d ln V, and a slope is that times the frequency over the bulk modulus, both at zero pressure and 0 K.", "In our tests, two codes' Grüneisen parameters differed by up to 0.15 for lines above 170 cm⁻¹, and mostly by up to 0.4 for those from 90 to 150, and none under 90 was compared. For a line near 90 cm⁻¹ that pressure softens fast, they were −5.9 and −4.4.", "Polar modes are taken at their transverse frequencies.", "The magnetic order lowers the symmetry, and so splits some lines. Their means are given.", "The remaining notes are on the crystal's structure and ground state.", "r²SCAN can choose the wrong magnetic order, or give one to a crystal that really has none."], "caution": "The crystal's structure or ground state is in some doubt; see the notes after the results.", "values": {"highest_mode_slope_cm-1_per_GPa": 6.9, "highest_mode_gruneisen_parameter": 0.64, "least_gruneisen_parameter_of_modes_from_50_cm-1": 0.5, "modes": [{"frequency_cm-1": 84, "symmetry": "Au", "allowed_in": "neither Raman nor infrared", "gruneisen_parameter": 1.2, "slope_cm-1_per_GPa": 1.7, "kinetic_energy_and_motion": "Fe 68%, S 32%; turns Fe₂O groups"}, {"frequency_cm-1": 84, "symmetry": "Ag", "allowed_in": "Raman", "gruneisen_parameter": 1.6, "slope_cm-1_per_GPa": 2.3, "kinetic_energy_and_motion": "Sr 77%"}, {"frequency_cm-1": 94, "symmetry": "B2u", "allowed_in": "infrared", "gruneisen_parameter": 1.4, "slope_cm-1_per_GPa": 2.3, "kinetic_energy_and_motion": "Fe 58%, S 36%"}, {"frequency_cm-1": 99, "symmetry": "B2g", "allowed_in": "Raman", "gruneisen_parameter": 2.4, "slope_cm-1_per_GPa": 3.9, "kinetic_energy_and_motion": "Sr 90%"}, {"frequency_cm-1": 100, "symmetry": "B3g", "allowed_in": "Raman", "gruneisen_parameter": 1.0, "slope_cm-1_per_GPa": 1.7, "kinetic_energy_and_motion": "Fe 64%, S 23%; shifts Fe₂O groups"}, {"frequency_cm-1": 119, "symmetry": "B2u", "allowed_in": "infrared", "gruneisen_parameter": 1.9, "slope_cm-1_per_GPa": 3.8, "kinetic_energy_and_motion": "Sr 61%, Fe 27%"}, {"frequency_cm-1": 123, "symmetry": "B3g", "allowed_in": "Raman", "gruneisen_parameter": 1.8, "slope_cm-1_per_GPa": 3.7, "kinetic_energy_and_motion": "Sr 91%"}, {"frequency_cm-1": 124, "symmetry": "B3u", "allowed_in": "infrared", "gruneisen_parameter": 1.9, "slope_cm-1_per_GPa": 3.9, "kinetic_energy_and_motion": "Sr 62%, Fe 28%"}, {"frequency_cm-1": 125, "symmetry": "B1u", "allowed_in": "infrared", "gruneisen_parameter": 1.6, "slope_cm-1_per_GPa": 3.2, "kinetic_energy_and_motion": "Sr 51%, Fe 34%, S 15%"}, {"frequency_cm-1": 142, "symmetry": "Ag", "allowed_in": "Raman", "gruneisen_parameter": 0.5, "slope_cm-1_per_GPa": 1.3, "kinetic_energy_and_motion": "Fe 69%, S 30%"}, {"frequency_cm-1": 144, "symmetry": "B2g", "allowed_in": "Raman", "gruneisen_parameter": 1.7, "slope_cm-1_per_GPa": 4.0, "kinetic_energy_and_motion": "Fe 58%, S 35%; shifts Fe₂O groups"}, {"frequency_cm-1": 155, "symmetry": "B1g", "allowed_in": "Raman", "gruneisen_parameter": 1.6, "slope_cm-1_per_GPa": 4.1, "kinetic_energy_and_motion": "Fe 65%, S 35%; turns Fe₂O groups"}, {"frequency_cm-1": 167, "symmetry": "B1u", "allowed_in": "infrared", "gruneisen_parameter": 1.1, "slope_cm-1_per_GPa": 3.1, "kinetic_energy_and_motion": "Fe 44%, S 29%, Sr 16%"}, {"frequency_cm-1": 175, "symmetry": "B3g", "allowed_in": "Raman", "gruneisen_parameter": 0.96, "slope_cm-1_per_GPa": 2.8, "kinetic_energy_and_motion": "Fe 71%, S 24%; turns Fe₂O groups"}, {"frequency_cm-1": 204, "symmetry": "Ag", "allowed_in": "Raman", "gruneisen_parameter": 1.11, "slope_cm-1_per_GPa": 3.8, "kinetic_energy_and_motion": "Fe 51%, Sr 21%, O 18%; bends Fe₂O groups"}, {"frequency_cm-1": 212, "symmetry": "B3g", "allowed_in": "Raman", "gruneisen_parameter": 1.4, "slope_cm-1_per_GPa": 4.9, "kinetic_energy_and_motion": "S 65%, Fe 35%; stretches Fe–S"}, {"frequency_cm-1": 234, "symmetry": "Ag", "allowed_in": "Raman", "gruneisen_parameter": 1.38, "slope_cm-1_per_GPa": 5.3, "kinetic_energy_and_motion": "S 75%, Fe 24%; stretches Fe–S"}, {"frequency_cm-1": 237, "symmetry": "B2u", "allowed_in": "infrared", "gruneisen_parameter": 0.94, "slope_cm-1_per_GPa": 3.7, "kinetic_energy_and_motion": "S 71%, Fe 26%"}, {"frequency_cm-1": 245, "symmetry": "B1u", "allowed_in": "infrared", "gruneisen_parameter": 0.69, "slope_cm-1_per_GPa": 2.8, "kinetic_energy_and_motion": "S 68%, O 16%"}, {"frequency_cm-1": 282, "symmetry": "Au", "allowed_in": "neither Raman nor infrared", "gruneisen_parameter": 1.68, "slope_cm-1_per_GPa": 7.9, "kinetic_energy_and_motion": "S 68%, Fe 32%; stretches Fe–S"}, {"frequency_cm-1": 283, "symmetry": "B3u", "allowed_in": "infrared", "gruneisen_parameter": 1.6, "slope_cm-1_per_GPa": 7.5, "kinetic_energy_and_motion": "S 58%, Fe 32%; stretches Fe–S"}, {"frequency_cm-1": 291, "symmetry": "B1g", "allowed_in": "Raman", "gruneisen_parameter": 1.67, "slope_cm-1_per_GPa": 8.1, "kinetic_energy_and_motion": "S 65%, Fe 35%; stretches Fe–S"}, {"frequency_cm-1": 293, "symmetry": "B3u", "allowed_in": "infrared", "gruneisen_parameter": 0.9, "slope_cm-1_per_GPa": 4.4, "kinetic_energy_and_motion": "O 84%; turns Fe₂O groups"}, {"frequency_cm-1": 293, "symmetry": "B2g", "allowed_in": "Raman", "gruneisen_parameter": 1.49, "slope_cm-1_per_GPa": 7.2, "kinetic_energy_and_motion": "S 46%, Fe 38%, O 15%; stretches Fe–S"}, {"frequency_cm-1": 301, "symmetry": "B2g", "allowed_in": "Raman", "gruneisen_parameter": 0.96, "slope_cm-1_per_GPa": 4.8, "kinetic_energy_and_motion": "O 75%, S 19%; turns Fe₂O groups"}, {"frequency_cm-1": 308, "symmetry": "B2u", "allowed_in": "infrared", "gruneisen_parameter": 1.27, "slope_cm-1_per_GPa": 6.5, "kinetic_energy_and_motion": "S 61%, Fe 38%; stretches Fe–S"}, {"frequency_cm-1": 320, "symmetry": "B1u", "allowed_in": "infrared", "gruneisen_parameter": 1.22, "slope_cm-1_per_GPa": 6.5, "kinetic_energy_and_motion": "S 63%, Fe 35%; stretches Fe–S"}, {"frequency_cm-1": 321, "symmetry": "B3g", "allowed_in": "Raman", "gruneisen_parameter": 1.07, "slope_cm-1_per_GPa": 5.7, "kinetic_energy_and_motion": "S 87%; stretches Fe–S"}, {"frequency_cm-1": 332, "symmetry": "Ag", "allowed_in": "Raman", "gruneisen_parameter": 1.01, "slope_cm-1_per_GPa": 5.6, "kinetic_energy_and_motion": "S 83%, Fe 16%; stretches Fe–S"}, {"frequency_cm-1": 420, "symmetry": "B1u", "allowed_in": "infrared", "gruneisen_parameter": 0.63, "slope_cm-1_per_GPa": 4.4, "kinetic_energy_and_motion": "O 65%, Fe 33%; stretches Fe–O symmetrically"}, {"frequency_cm-1": 429, "symmetry": "Ag", "allowed_in": "Raman", "gruneisen_parameter": 0.59, "slope_cm-1_per_GPa": 4.2, "kinetic_energy_and_motion": "O 73%, Fe 26%; stretches Fe–O symmetrically"}, {"frequency_cm-1": 587, "symmetry": "B2u", "allowed_in": "infrared", "gruneisen_parameter": 0.94, "slope_cm-1_per_GPa": 9.2, "kinetic_energy_and_motion": "O 89%; stretches Fe–O antisymmetrically"}, {"frequency_cm-1": 644, "symmetry": "B3g", "allowed_in": "Raman", "gruneisen_parameter": 0.64, "slope_cm-1_per_GPa": 6.9, "kinetic_energy_and_motion": "O 88%; stretches Fe–O antisymmetrically"}], "bulk_modulus_GPa": 60, "percent_change_of_axes_for_1_percent_of_volume": {"a": 0.28, "b": 0.34, "c": 0.38}}, "structure": {"origin_choice": 2, "cell": {"a": 3.857, "b": 9.212, "c": 6.323}, "sites": [["Sr", "2a", 0.25, 0.25, 0.0017], ["Fe", "4e", 0.25, 0.5704, 0.3847], ["O", "2b", 0.25, 0.75, 0.2462], ["S", "4e", 0.25, 0.5481, 0.7469]], "relaxed_in": "r²SCAN", "starting_structure": "a calculated one from the Materials Project"}, "ground_state": {"method": "r²SCAN", "program": "dft", "energy_above_hull_meV_per_atom": 0, "magnetic_order": "antiferromagnetic"}, "notes_on_the_results": {"notes": ["A separate calculation of its harmonic spectrum, by frozen waves, found no imaginary mode at its own wavevectors.", "The remaining notes are on the crystal's structure and ground state.", "In its magnetic order, a distortion strains the crystal by up to 1.0% and shifts atoms by up to 0.05 Å, which is averaged out in the structure that is given.", "Without a U, the gap in r²SCAN of a compound with moments on an open d shell can be several times too narrow."]}, "run_times": {"this_property": ["r²SCAN relaxation in a fixed cell, 7 runs (24 atoms, 90 k-points, spin-polarised): from 26 s (1 step) to 56 s (5 steps) on 16 vCPUs (AMD EPYC), summing to 5.1 min.", "r²SCAN finite-difference Γ-point phonons with their ground state, 3 runs (24 atoms, 90 k-points, spin-polarised): 24 to 43 min each on 16 vCPUs, summing to 95 min.", "Together these used 27 vCPU-hours."]}}